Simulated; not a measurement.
{"formula": "C12H19Cl2N3OPd", "space_group": "P-1", "property": "effective masses", "method": {"name": "r²SCAN+rVV10 without spin–orbit coupling or phonons, as the bare bands' conductivity masses, averaged over each edge's carriers at 300 K", "program": "The DFT code and BoltzTraP2 26.3.1"}, "notes": ["A carrier's mass is the harmonic mean over directions.", "The distance to the next band is the least at one k-point, among the states within 0.1 eV of the edge.", "A density-of-states mass gives the effective density of states at 300 K, and can lie under the conductivity mass where a band isn't parabolic.", "Values are capped at 50 mₑ. A heavier mass is only rough, and the interpolation's noise can make it far too light.", "Coordinates of k are in the reciprocal axes of the conventional cell.", "The remaining notes are on the crystal's structure and ground state.", "In a crystal of molecules, the gap in r²SCAN+rVV10 was typically 35 to 45% narrower than by G₀W₀ in our tests."], "structure": {"cell": {"a": 8.693, "b": 8.842, "c": 11.066, "alpha": 69.69, "beta": 79.36, "gamma": 69.45}, "sites": [["N", "2i", 0.0028, 0.1793, 0.106], ["N", "2i", 0.1601, 0.6006, 0.0186], ["N", "2i", 0.4683, 0.2532, 0.3657], ["H", "2i", -0.0342, 0.2667, 0.3165], ["H", "2i", 0.0174, 0.4624, 0.8254], ["H", "2i", 0.043, 0.9825, 0.7177], ["H", "2i", 0.0824, 0.8494, 0.1333], ["H", "2i", 0.1309, 0.693, 0.3645], ["H", "2i", 0.1276, 0.2677, 0.5156], ["H", "2i", 0.1275, 0.9082, 0.4756], ["H", "2i", 0.206, 0.3988, 0.5649], ["H", "2i", 0.2279, 0.1766, 0.9833], ["H", "2i", 0.2655, 0.9014, 0.1111], ["H", "2i", 0.2776, 0.1051, 0.2264], ["H", "2i", 0.2691, 0.3803, 0.1596], ["H", "2i", 0.3077, 0.6179, 0.2687], ["H", "2i", 0.2745, 0.1749, 0.6365], ["H", "2i", 0.3059, 0.967, 0.46], ["H", "2i", 0.364, 0.3937, 1.0009], ["H", "2i", 0.3936, 0.5152, 0.0885], ["H", "2i", 0.3809, 0.6686, 0.4562], ["H", "2i", 0.4424, 0.7984, 0.3076], ["Pd", "2i", 0.3392, 0.7381, 0.7736], ["C", "2i", 0.0052, 0.6229, 0.0815], ["C", "2i", 0.0666, 0.0368, 0.2195], ["C", "2i", 0.098, 0.2387, 0.9969], ["C", "2i", 0.1637, 0.8771, 0.1815], ["C", "2i", 0.1557, 0.7214, 0.9035], ["C", "2i", 0.1703, 0.0817, 0.2909], ["C", "2i", 0.2326, 0.7285, 0.299], ["C", "2i", 0.2346, 0.2773, 0.5471], ["C", "2i", 0.233, 0.9324, 0.4093], ["C", "2i", 0.3062, 0.4641, 0.0697], ["C", "2i", 0.335, 0.7743, 0.3708], ["C", "2i", 0.3645, 0.264, 0.4464], ["O", "2i", 0.0833, 0.2335, 0.3248], ["Cl", "2i", 0.2972, 0.5294, 0.7146], ["Cl", "2i", 0.3783, 0.9401, 0.8421]], "relaxed_in": "r²SCAN+rVV10", "starting_structure": "a measured one from the Crystallography Open Database"}, "values": {"electron_mass_mₑ": 3.3, "electron_masses_by_direction_mₑ": {"at 12° from b": 1.7, "at 23° from the normal to the bc plane": 4.1, "at 15° from [1−11]": 14}, "electron_density_of_states_mass_mₑ": 3.3, "effective_density_of_conduction_states_at_300_K_per_cm3": 1.5e+20, "conduction_bottom_at": "zone-boundary point k = (0.5, 0, 0.5)", "distance_to_the_next_conduction_band_eV": 0.07, "hole_mass_mₑ": 47, "hole_masses_by_direction_mₑ": {"at 6° from b": 20, "at 6° from the normal to the bc plane": "over 50", "at 4° from the normal to the ab plane": "over 50"}, "hole_density_of_states_mass_mₑ": 18, "effective_density_of_valence_states_at_300_K_per_cm3": 1.9e+21, "valence_top_at": "zone-boundary point k = (0.5, 0.5, 0.5)", "distance_to_the_next_valence_band_eV": 0.0}, "ground_state": {"method": "r²SCAN+rVV10", "program": "dft", "energy_above_hull_meV_per_atom": 192, "magnetic_order": "none"}, "notes_on_the_results": {"notes": ["Holes, whose edge lies at the zone-boundary point k = (0.5, 0.5, 0.5): 19.5 mₑ at 6° from b, 120 at 6° from the normal to the bc plane and 210 at 4° from the normal to the ab plane, with a harmonic mean of 46.6. Their density-of-states mass, with all bands and valleys, is 17.6 mₑ. At the edge's own wavevector, the next band lies 0.02 eV lower. Among the states within 0.1 eV of the edge, that vertical distance falls to zero.", "The remaining notes are on the crystal's structure and ground state.", "Its volume ends 7% smaller than in the measured structure from which it began. The calculation leaves out thermal and zero-point expansion."], "on_the_method": {"known_error": "We have no test on crystals of molecules or on bands as narrow as its electrons' and holes', whose masses depend strongly on the functional, and whose real carriers often hop as small polarons."}}, "run_times": {"this_property": ["r²SCAN+rVV10 single point with band energies, 6 runs (76 atoms, 18 k-points): from 9 s (bands at 1 k-point) to 69 s (bands at 320 k-points) on 16 vCPUs, summing to 4.8 min.", "BoltzTraP2, band interpolation and Boltzmann transport (76 atoms, 10 bands, 393 irreducible k-points): 5 s on 4 vCPUs (AMD EPYC).", "Together these used 77 vCPU-minutes."]}}